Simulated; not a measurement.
{"formula": "Fe2IrI8", "space_group": "Cm", "property": "Mössbauer parameters", "of": {"nucleus": "193Ir"}, "method": {"name": "r²SCAN+rVV10", "program": "dft", "known_error": "These runs use the DFT code's usual PAW data, as the ground state did."}, "notes": ["The hyperfine field rests on the calculated magnetic order, leaves out its orbital and dipolar parts, which can be as large, and isn't given as a value. It has hardly been tested at this nucleus, and may be several times off.", "Spin–orbit coupling is left out, which can move the gradients at and beside Ir and I. In our tests it moved some heavy elements' by next to nothing, and Bi's in Bi₂Se₃ by over half.", "The gradients are those of the magnetic state, whose order, uneven filling of the orbitals or slight distortion can give a site a gradient or an asymmetry that the structure's symmetry forbids.", "The remaining notes are on the crystal's structure and ground state.", "In our tests on five chlorides and bromides, the gap in r²SCAN with a U was up to 1.5 eV too narrow.", "With spin–orbit coupling a gap in r²SCAN+U+rVV10 is usually too narrow, so it needn't be nearer the real one than the gap without.", "r²SCAN+U+rVV10 can choose the wrong magnetic order, or give one to a crystal that really has none.", "With a U, an order of the d orbitals can distort a crystal far more than it really does."], "caution": "Some of these results are doubtful; see the notes after them.", "values": {"sites": {"Ir": {"isomer_shift_mm_per_s": -1.72, "quadrupole_splitting_mm_per_s": -0.48, "Vzz_1e21_V_per_m2": -3.12, "asymmetry": 0.03, "Vzz_axis": "towards a neighbouring I", "contact_hyperfine_field_T": null}}}, "structure": {"cell": {"a": 14.385, "b": 8.201, "c": 6.791, "beta": 90.17}, "sites": [["Fe", "2a", 0, 0, 0], ["Fe", "2a", 0.3257, 0, 0.161], ["Ir", "2a", 0.1551, 0, 0.5831], ["I", "2a", 0.3193, 0, 0.7728], ["I", "2a", 0.4979, 0, 0.2557], ["I", "2a", 0.8301, 0, 0.9147], ["I", "2a", 0.9932, 0, 0.3844], ["I", "4b", 0.0867, 0.2352, 0.8206], ["I", "4b", 0.2274, 0.23, 0.3487]], "relaxed_in": "r²SCAN+U+rVV10 (U = 2.5 eV on Fe)", "starting_structure": "a calculated one from the Alexandria database"}, "ground_state": {"method": "r²SCAN+U+rVV10", "program": "dft", "energy_above_hull_meV_per_atom": 105, "magnetic_order": "antiferromagnetic"}, "notes_on_the_results": {"notes": ["The parameters are for atoms at rest. Velocities are for the γ ray of 73 keV. They are calculated without the U, on the structure and in the magnetic order that r²SCAN+U+rVV10 gave. The splitting has the sign of eQVzz, for the ground level's tabulated quadrupole moment Q of +751 mb (Stone, IAEA, INDC(NDS)-0833, 2021).", "At Ir the calculation gives a contact hyperfine field of size 4.3 T.", "By Löwdin's projections in the DFT code, Ir's d orbitals hold 8.03 electrons, and dxy + dx²−y² − (dxz + dyz)/2 − dz² is −0.04, with z along the axis of Vzz. These counts move charge from anions to cations, so they compare only between sites with like neighbours, and to about 0.03 electron. A positive imbalance makes Vzz more positive, but uneven p orbitals, which aren't counted, often outweigh it.", "The isomer shift is against Ir metal, from the density at the nucleus by a straight line that is fitted to the measured shifts of 7 sites. So few sites make the known error itself unsure, and five of them are complex ions, which we calculated in salts of our own choice.", "By the DFT code in r²SCAN+rVV10 the crystal is a metal, with moments of up to 3.61 μB, so these values are of another state than the DFT code's in r²SCAN+U+rVV10.", "The remaining notes are on the crystal's structure and ground state.", "The crystal's relaxation began in space group C2/m with 11 atoms in the primitive cell, and didn't keep that symmetry.", "The electrons with a U may settle in several states, and this is the lowest that a search found in this cell.", "The ground state's band edges weren't searched for again with spin–orbit coupling, so its gap with that may be too wide."]}, "run_times": {"this_property": ["r²SCAN+rVV10 single point with electric field gradients (22 atoms, 252 k-points, spin-polarised): 20 min on 16 vCPUs (Intel Xeon).", "r²SCAN+rVV10 single point with electric field gradients on a coarser k-mesh as a check (22 atoms, 120 k-points, spin-polarised): 7.0 min on 16 vCPUs (Intel Xeon).", "r²SCAN+rVV10 single point, 3 runs (22 atoms, spin-polarised): from 2.9 min (18 k-points) to 23 min (120 k-points) on 16 vCPUs (Intel Xeon), summing to 33 min.", "Together these used 16 vCPU-hours."]}}